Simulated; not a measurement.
{"material": "amorphous Ta₃₂Zr₃₁Hf₂₅Si₁₂ oxide", "nominal_atomic_percent": {"Hf": 7.91, "O": 68.35, "Si": 3.8, "Ta": 10.13, "Zr": 9.81}, "how_its_cells_were_made": "The learned potential PET-MAD-S 1.6 cooled 6 melts of about 100 atoms (starting temperature 4200 to 4400 K) at 93 to 98 K/ps, with its pressure corrected to DFT's, to 45% of their starting temperature, and then to 300 K in a few ps. VASP, in r²SCAN+rVV10 without spin, then relaxed each glass's atoms and volume at 0 K. Springs kept the hot anions from pairing. So fast a quench leaves more disorder than a real glass has, and the composition may really crystallise or unmix.", "cell": "Number 4 of 6. One cell's values scatter about the glass's.", "atoms_in_the_cell": {"Hf": 8, "O": 67, "Si": 3, "Ta": 10, "Zr": 10}, "structure": {"method": "A learned potential's quench, last relaxed in r²SCAN+rVV10 by our DFT code.", "cubic_cell_side_angstrom": 10.826, "positions_angstrom": {"Hf": [[3.73, 6.3, 5.19], [0.85, 4.26, 5.74], [0.83, 10.57, 8.02], [5.37, 3.57, 4.27], [6.54, 9.26, 5.48], [6.88, 2.58, 8.13], [3.68, 9.04, 7.16], [0.19, 4.89, 0.94]], "O": [[2.53, 7.81, 10.78], [1.66, 8.58, 7.89], [7.28, 4.53, 3.88], [5.89, 9.22, 3.4], [6.77, 1.76, 9.97], [9.98, 9.74, 7.05], [10.01, 5.18, 4.65], [4.34, 9.29, 9.36], [7.64, 0.79, 1.44], [10.57, 0.05, 4.24], [7.0, 2.92, 6.02], [9.32, 5.35, 0.03], [1.46, 2.84, 4.67], [5.68, 7.36, 5.33], [1.01, 3.25, 0.1], [2.42, 0.13, 4.03], [0.51, 1.02, 6.51], [9.79, 3.06, 6.03], [5.02, 3.28, 0.23], [9.99, 7.25, 8.1], [0.07, 1.5, 2.15], [7.96, 10.51, 5.19], [10.22, 7.89, 10.75], [8.32, 3.78, 8.81], [2.68, 4.99, 6.41], [4.88, 8.31, 1.17], [2.73, 0.02, 7.25], [5.22, 4.94, 6.02], [10.21, 7.71, 5.46], [4.78, 0.38, 0.74], [2.89, 8.35, 5.39], [2.04, 0.6, 1.21], [3.25, 4.35, 9.09], [5.37, 2.16, 2.86], [8.11, 5.41, 6.79], [6.77, 5.52, 0.27], [9.77, 3.96, 2.15], [7.1, 9.61, 9.77], [4.9, 2.23, 7.94], [1.26, 6.27, 2.06], [3.8, 7.33, 3.34], [0.19, 4.36, 7.84], [5.73, 4.61, 8.32], [8.2, 1.06, 7.86], [7.72, 8.77, 1.52], [10.43, 10.18, 1.21], [4.08, 4.85, 3.75], [2.24, 2.85, 7.34], [4.13, 6.99, 7.3], [8.73, 2.04, 3.96], [5.81, 9.09, 7.46], [1.6, 10.09, 10.0], [7.44, 3.26, 1.54], [10.2, 10.74, 9.5], [0.86, 5.6, 9.83], [1.19, 1.66, 9.17], [3.74, 5.6, 0.85], [6.65, 6.75, 2.57], [7.89, 8.03, 6.63], [9.48, 6.69, 2.41], [9.55, 1.81, 0.11], [0.09, 8.62, 3.02], [4.11, 2.63, 5.57], [4.69, 10.17, 5.55], [1.55, 6.06, 4.63], [2.5, 9.17, 2.16], [6.12, 7.19, 9.14]], "Si": [[5.89, 8.81, 9.1], [9.49, 8.21, 6.85], [6.24, 8.23, 2.12]], "Ta": [[4.12, 3.8, 7.28], [0.87, 10.63, 2.84], [0.49, 0.98, 0.06], [8.94, 2.11, 2.11], [5.91, 1.84, 1.08], [9.58, 8.49, 1.52], [8.35, 4.12, 5.42], [0.0, 6.81, 3.96], [1.52, 3.61, 9.02], [3.02, 7.02, 1.67]], "Zr": [[9.42, 5.3, 8.82], [6.18, 6.55, 7.14], [3.32, 9.91, 0.31], [1.01, 7.67, 9.5], [7.85, 5.26, 1.85], [5.12, 5.08, 10.27], [8.26, 0.42, 9.84], [3.79, 9.34, 3.9], [2.45, 1.41, 5.71], [9.4, 0.92, 5.73]]}}, "density": {"method": "The volume that VASP's r²SCAN+rVV10 gave after the learned potential's quench.", "known_error": "It was 4% from the measured density (root mean square) in 45 oxide glasses and dense films.", "g_per_cm3": 6.94}, "thermal_conductivity": {"method": "Calculated by the harmonic theory of Allen and Feldman, in r²SCAN+rVV10 without spin, by our plane-wave PAW DFT code. That relaxed the cell's atoms again at its volume, to 0.003 eV/Å, and found its force constants by perturbation theory, at 500 eV and Γ. They were interpolated to 4×4×4 wavevectors, with the long-ranged forces of the Born charges. A mode's diffusivity sums its couplings to the others by the heat flux, and we gave that sum's delta function a Gaussian's standard deviation of 1.2 meV, which is four spacings of the lower half of the modes. The modes have Bose–Einstein statistics, and the structure is frozen at every temperature. Anharmonicity, the long free paths of sound waves, any electrons' heat and a film's interfaces are left out.", "known_error": "It usually reads low, and it failed its check on films. For about 55 bulk oxide glasses at room temperature, it gave a median 0.8 of the measured value, and 0.65 to 1.1 for eight in ten. About a quarter of those were measured as diffusivities, which we multiplied by our own heat capacities. For 19 oxide and nitride films the median was 0.8 too, but that range was 0.5 to 1.6, and it predicted the changes between one laboratory's films no better than assuming none. In–Zn and In–Ga–Zn oxides read 0.45 to 0.75, and no oxide of Hf or Zr could be checked. Other temperatures are nearly unchecked, and the cold values can be much lower still, as Si₃N₄'s was at 100 K.", "at_300_k_w_per_m_k": 0.721, "along_x_y_and_z_at_300_k_w_per_m_k": [0.752, 0.674, 0.738], "by_temperature_w_per_m_k": {"100 K": 0.36, "150 K": 0.493, "200 K": 0.593, "250 K": 0.667, "300 K": 0.721, "400 K": 0.792, "500 K": 0.833, "600 K": 0.857}}, "dielectric_response": {"method": "Perturbation theory in r²SCAN+rVV10 by our DFT code, on a shifted 2×2×2 mesh, with the ions' part from the harmonic modes at Γ. One soft mode can dominate that part in a cell.", "known_error": "These weren't themselves checked against measurements. In 356 oxide cells both constants were a median 2% above those of a method in VASP, whose static constant erred by about 25% against measured oxides. That one was 1.6 to 1.8 times too high for five of nine films with much La or Zr, and only 0.4 to 0.6 of the four highest measured constants, those of Nb₂O₅, SrTa₂O₆, LaLuO₃ and a bismuth borate.", "electronic_dielectric_constant": 4.19, "static_dielectric_constant": 18.0, "mean_born_charges_e": {"Hf": 4.83, "O": -2.38, "Si": 3.92, "Ta": 5.69, "Zr": 5.23}}, "run_times": ["r²SCAN+rVV10 relaxation, perturbation theory with a field and Allen–Feldman sums in our DFT code (98 atoms): 582 s on 16 vCPUs (AMD EPYC)."]}